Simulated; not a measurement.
{"material": "P-6m2 TaN(10-11) on I4/mcm CoSn₂(100)", "family": "joints between two conductors", "design": {"substrate": "CoSn2", "film": "TaN P-6m2", "fit": 1}, "method": "One abrupt interface between two stoichiometric slabs in vacuum, at 0 K, with the film strained to the substrate. Indices are on the axes of each space group's standard setting. Each crystal was relaxed beforehand in r²SCAN+rVV10 in VASP. The learned potential PET-MAD ranked its faces and endings, and with D3 chose the arrangement, and but for magnetic metals and some other magnets set the film's thinning and inner displacements and each slab's far face, which DFT holds as they are. r²SCAN+rVV10 in our DFT code (PAW, 480 eV, dipole correction) relaxed up to 6 Å on each side of the interface, and the same atoms of each slab alone, for up to three pairs of endings. The values are those of the pair with the highest work of separation less the cost of its two cuts, which is the potential's less what the bare slabs gain in DFT.", "check_against_measurements": {"summary": "The works were compared with published values for 30 pairs. The 6 pairs of solid elements, whose values rest on estimated surface energies, were 0.27 J/m² off (root mean square), but the 24 of a metal on a carbide, nitride or boride, mostly measured as liquid drops and then raised by 28% (the median by which the solid metals' calculated surface energies exceed their liquids' measured surface tensions), were 1.3 J/m² too high on average, and their differences hardly beat predicting none (1.15 against 1.26 J/m²). The work functions of 41 faces, nearly all of elements, were 0.31 eV off, and 0.11 eV too low on average. Works between other compounds, and the distance, are unchecked. About a fifth of the library was added after this comparison: most of its magnets, ordered alloys and semimetals, every crystal of over 24 atoms, and those with Pr, Nd or a noble gas.", "properties": {"work of separation": {"bar": "missed, with an error in a change of 1.18 J/m², against a bar of 0.45 and 1.44 for predicting no change", "least_change_taken_as_resolved": "1.45 J/m²"}, "contact potential": {"bar": "missed, with an error in a change of 0.41 eV, against a bar of 0.30 and 0.82 for predicting no change", "least_change_taken_as_resolved": "0.45 eV"}}}, "warnings": ["Nothing tests how far the two crystals would react in time, or whether this interface could be grown. Other faces, endings or oxygen contents can give very different values."], "substrate": {"formula": "CoSn2", "space_group": "I4/mcm", "lattice_lengths_A": [6.29, 6.29, 5.416], "face": "(100)", "cells_in_the_ending": 1, "outer_planes_before_relaxing": "Sn₂, Co₂ at 1.0 Å, Sn₂ at 2.1 Å", "on_the_relaxed_bare_face": "each element's outermost atom lies at a depth of 0.0 Å for Sn and 1.4 Å for Co", "bare_work_function_eV": 4.43}, "film": {"formula": "TaN", "space_group": "P-6m2", "lattice_lengths_A": [2.931, 2.931, 2.881], "face": "(10-11)", "cells_in_the_ending": 1, "outer_planes_before_relaxing": "Ta, N at 0.3 Å, Ta at 1.9 Å, N at 2.2 Å", "on_the_relaxed_bare_face": "each element's outermost atom lies at a depth of 0.0 Å for Ta and 0.3 Å for N", "note": "The lattice lengths are the unstrained crystal's, and the bare levels the strained film's.", "bare_work_function_eV": 4.34}, "fit": "6 cells of TaN(10-11) on 2 of CoSn₂(100), with [4-51-3] along [01-1], in 68.1 Å² and 132 atoms; the film is strained by +2.1% and −1.1% in the plane and −0.1% along its normal", "values": {"work_of_separation_J_per_m2": 2.46, "shortest_distance_across_A": 2.5, "contact_potential_eV": -0.09}, "standard_errors": {}, "definitions": {"work_of_separation_J_per_m2": "The energy to part the interface into two relaxed slabs, with the film still strained.", "shortest_distance_across_A": "The shortest distance between an atom of the substrate and one of the film.", "contact_potential_eV": "The film's work function less the substrate's, on the bare faces that join."}, "search": ["the learned potential PET-MAD, with D3's dispersion, relaxed 32 placings, and has a work of separation of 2.43 J/m² for this one", "CoSn₂ ends, before relaxing and in one cell of its face, in Sn₂, Co₂ at 1.0 Å, Sn₂ at 2.1 Å", "TaN ends, before relaxing and in one cell of its face, in Ta, N at 0.3 Å, Ta at 1.9 Å, N at 2.2 Å"], "other_endings": [], "bonding": "shortest distance across 2.50 Å (Ta–Co, the film's atom first); contacts within 1.17 times their covalent radii and 0.7 Å of both atoms' shortest: Ta–Co 2.9 per nm² at 2.50–3.23 Å, Ta–Sn 11.7 per nm² at 2.76–3.11 Å", "structure": {"cell_A": [[5.416, 6.29, 0.0], [-5.416, 6.29, 0.0], [0.0, 0.0, 38.4]], "symbols": "Sn Sn Co Co Sn Sn Sn Sn Co Co Sn Sn Sn Sn Co Co Sn Sn Sn Sn Co Co Sn Sn Sn Sn Co Co Sn Sn Sn Sn Co Co Sn Sn Sn Sn Co Co Sn Sn Sn Sn Co Co Sn Sn N Ta N Ta N Ta N Ta N Ta N Ta N Ta N Ta N Ta N Ta N Ta N Ta N Ta N Ta N Ta N Ta N Ta N Ta N Ta N Ta N Ta N Ta N Ta N Ta N Ta N Ta N Ta N Ta N Ta N Ta N Ta N Ta N Ta N Ta N Ta N Ta N Ta N Ta N Ta N Ta N Ta N Ta", "substrate_atoms": 48, "positions_from_the_learned_potential_A": [[2.71, 4.79, 6.57], [-0.0, 1.49, 6.56], [1.35, 3.14, 7.94], [-1.36, 9.43, 7.94], [-2.71, 7.29, 8.45], [-0.0, 5.28, 8.45], [-0.0, 2.02, 9.81], [2.71, 4.26, 9.8], [-1.35, 6.29, 10.79], [-4.06, 6.29, 10.8], [-0.0, 10.48, 11.82], [-2.71, 8.39, 11.82], [2.71, 5.24, 12.87], [0.0, 1.05, 12.87], [1.35, 3.15, 13.91], [-1.37, 9.48, 13.97], [-2.78, 7.39, 14.87], [0.11, 5.21, 14.91], [-0.0, 2.12, 16.17], [2.78, 4.21, 16.36], [-1.35, 6.39, 16.68], [-4.15, 6.21, 16.92], [0.37, 10.38, 18.15], [-2.84, 8.07, 17.95], [-2.71, 4.79, 6.57], [-0.0, 7.78, 6.56], [1.35, 9.43, 7.94], [-1.36, 3.14, 7.94], [2.71, 7.29, 8.45], [-0.0, 11.57, 8.45], [-0.0, 8.31, 9.81], [-2.71, 4.26, 9.8], [4.06, 6.29, 10.79], [1.35, 6.29, 10.8], [-0.0, 4.19, 11.82], [2.71, 8.39, 11.82], [-2.71, 5.24, 12.87], [-0.0, 7.34, 12.87], [1.34, 9.44, 13.87], [-1.34, 3.12, 13.96], [2.72, 7.38, 14.93], [-0.04, 11.49, 14.96], [0.04, 8.37, 16.01], [-2.68, 4.25, 16.01], [4.26, 6.03, 17.7], [1.48, 6.31, 16.96], [-0.23, 4.7, 18.0], [2.94, 8.13, 18.02], [-3.1, 3.9, 31.84], [-2.28, 5.83, 31.59], [-3.83, 5.86, 30.02], [-3.06, 3.76, 29.72], [-1.89, 4.78, 28.11], [-3.81, 5.8, 27.82], [-2.64, 6.82, 26.24], [-1.87, 4.71, 25.93], [-3.39, 4.67, 24.36], [-2.62, 6.76, 24.03], [-1.43, 3.56, 22.46], [-3.38, 4.63, 22.13], [-2.19, 5.59, 20.62], [-1.37, 7.69, 20.27], [-0.39, 0.75, 31.84], [0.43, 2.68, 31.59], [-1.12, 2.71, 30.02], [-0.35, 0.61, 29.72], [0.82, 1.63, 28.11], [-1.11, 2.66, 27.82], [0.07, 3.67, 26.24], [0.84, 1.57, 25.93], [-0.68, 1.52, 24.37], [0.09, 3.61, 24.03], [-4.14, 6.71, 22.44], [-0.65, 1.45, 22.14], [0.51, 2.43, 20.63], [1.35, 4.57, 20.27], [-0.39, 9.14, 31.84], [0.43, 11.07, 31.59], [-1.12, 11.1, 30.02], [-0.35, 9.0, 29.72], [0.82, 10.02, 28.11], [-1.11, 11.05, 27.82], [0.07, 12.06, 26.24], [0.84, 9.96, 25.93], [-0.69, 9.91, 24.36], [0.09, 12.0, 24.03], [1.27, 8.82, 22.46], [-0.69, 9.88, 22.11], [0.51, 10.87, 20.67], [-4.14, 6.66, 20.17], [-0.39, 4.94, 31.84], [0.43, 6.87, 31.59], [-1.12, 6.9, 30.02], [-0.35, 4.81, 29.72], [0.82, 5.83, 28.11], [-1.11, 6.85, 27.82], [0.07, 7.87, 26.24], [0.84, 5.76, 25.93], [-0.69, 5.71, 24.36], [0.09, 7.81, 24.03], [1.26, 4.61, 22.45], [-0.67, 5.66, 22.13], [0.52, 6.65, 20.65], [1.28, 8.74, 20.27], [2.31, 5.99, 31.84], [3.14, 7.92, 31.59], [1.58, 7.95, 30.02], [2.36, 5.85, 29.72], [3.53, 6.87, 28.11], [1.6, 7.9, 27.82], [2.78, 8.91, 26.24], [3.55, 6.81, 25.93], [2.02, 6.77, 24.37], [2.8, 8.86, 24.03], [3.98, 5.66, 22.47], [2.04, 6.7, 22.15], [3.23, 7.66, 20.7], [-1.42, 3.49, 20.27], [-3.1, 8.09, 31.84], [3.14, 3.73, 31.59], [1.58, 3.76, 30.02], [-3.06, 7.95, 29.72], [-1.89, 8.97, 28.11], [1.6, 3.71, 27.82], [2.78, 4.72, 26.24], [-1.87, 8.91, 25.93], [2.02, 2.57, 24.36], [2.8, 4.66, 24.03], [-1.45, 7.76, 22.45], [2.04, 2.51, 22.11], [-2.19, 9.82, 20.63], [3.98, 5.68, 20.12]], "relaxed_positions_A": [[2.71, 4.79, 6.57], [-0.0, 1.49, 6.56], [1.35, 3.14, 7.94], [-1.36, 9.43, 7.94], [-2.71, 7.29, 8.45], [-0.0, 5.28, 8.45], [-0.0, 2.02, 9.81], [2.71, 4.26, 9.8], [-1.35, 6.29, 10.79], [-4.06, 6.29, 10.8], [0.0, 10.48, 11.82], [-2.71, 8.39, 11.82], [2.71, 5.24, 12.87], [0.0, 1.05, 12.87], [1.37, 3.13, 13.9], [-1.37, 9.47, 13.96], [-2.77, 7.4, 14.9], [0.15, 5.18, 14.94], [0.01, 2.14, 16.15], [2.81, 4.19, 16.4], [-1.33, 6.36, 16.68], [-4.2, 6.24, 16.98], [0.37, 10.37, 18.18], [-2.79, 8.04, 17.94], [-2.71, 4.79, 6.57], [-0.0, 7.78, 6.56], [1.35, 9.43, 7.94], [-1.36, 3.14, 7.94], [2.71, 7.29, 8.45], [-0.0, 11.57, 8.45], [-0.0, 8.31, 9.81], [-2.71, 4.26, 9.8], [4.06, 6.29, 10.79], [1.35, 6.29, 10.8], [0.0, 4.19, 11.82], [2.71, 8.39, 11.82], [-2.71, 5.24, 12.87], [0.0, 7.34, 12.87], [1.35, 9.44, 13.86], [-1.34, 3.12, 13.93], [2.74, 7.41, 14.99], [-0.06, 11.48, 14.98], [0.08, 8.36, 16.05], [-2.72, 4.28, 15.98], [4.28, 6.01, 17.69], [1.52, 6.28, 17.04], [-0.2, 4.6, 17.94], [2.97, 8.09, 18.12], [-3.11, 3.88, 31.87], [-2.29, 5.82, 31.63], [-3.84, 5.84, 30.06], [-3.07, 3.75, 29.76], [-1.89, 4.77, 28.15], [-3.82, 5.79, 27.86], [-2.65, 6.81, 26.28], [-1.87, 4.7, 25.96], [-3.41, 4.67, 24.38], [-2.63, 6.76, 24.07], [-1.45, 3.56, 22.47], [-3.4, 4.64, 22.15], [-2.22, 5.61, 20.64], [-1.4, 7.71, 20.3], [-0.4, 0.74, 31.87], [0.42, 2.67, 31.63], [-1.13, 2.7, 30.06], [-0.36, 0.6, 29.76], [0.81, 1.62, 28.15], [-1.11, 2.65, 27.86], [0.06, 3.66, 26.28], [0.84, 1.56, 25.96], [-0.7, 1.53, 24.38], [0.08, 3.61, 24.07], [-4.16, 6.72, 22.46], [-0.67, 1.46, 22.16], [0.5, 2.45, 20.64], [1.3, 4.58, 20.3], [-0.4, 9.13, 31.87], [0.42, 11.06, 31.63], [-1.13, 11.09, 30.06], [-0.36, 8.99, 29.76], [0.81, 10.01, 28.15], [-1.11, 11.03, 27.86], [0.06, 12.05, 26.28], [0.84, 9.94, 25.96], [-0.7, 9.91, 24.38], [0.08, 12.0, 24.07], [1.25, 8.83, 22.48], [-0.7, 9.89, 22.15], [0.48, 10.88, 20.69], [-4.14, 6.68, 20.18], [-0.4, 4.93, 31.87], [0.42, 6.86, 31.63], [-1.13, 6.89, 30.06], [-0.36, 4.8, 29.76], [0.81, 5.81, 28.15], [-1.11, 6.84, 27.86], [0.06, 7.85, 26.28], [0.84, 5.75, 25.96], [-0.7, 5.72, 24.38], [0.07, 7.81, 24.07], [1.25, 4.61, 22.47], [-0.69, 5.67, 22.16], [0.5, 6.65, 20.68], [1.25, 8.74, 20.31], [2.31, 5.98, 31.87], [3.13, 7.91, 31.63], [1.58, 7.94, 30.06], [2.35, 5.84, 29.76], [3.52, 6.86, 28.15], [1.59, 7.89, 27.86], [2.77, 8.9, 26.28], [3.54, 6.8, 25.96], [2.01, 6.77, 24.38], [2.79, 8.86, 24.07], [3.96, 5.67, 22.49], [2.03, 6.71, 22.17], [3.22, 7.67, 20.7], [-1.43, 3.51, 20.3], [-3.11, 8.08, 31.87], [3.13, 3.72, 31.63], [1.58, 3.75, 30.06], [-3.07, 7.94, 29.76], [-1.89, 8.96, 28.15], [1.59, 3.7, 27.86], [2.77, 4.71, 26.28], [-1.87, 8.9, 25.96], [2.01, 2.57, 24.38], [2.79, 4.66, 24.07], [-1.46, 7.77, 22.47], [2.03, 2.52, 22.15], [-2.21, 9.83, 20.65], [3.97, 5.67, 20.15]], "largest_force_eV_per_A": 0.034}, "run_times": ["structure search with the learned potential PET-MAD and D3 (132 atoms): 173 s on 16 vCPUs (AMD EPYC).", "r²SCAN+rVV10 relaxation of a slab in our DFT code, 3 runs (48 to 132 atoms): 60 to 240 s each on 16 vCPUs (AMD EPYC, Intel Xeon).", "r²SCAN+rVV10 single point of a slab in our DFT code, 3 runs (48 to 132 atoms): 53 to 210 s each on 16 vCPUs (AMD EPYC)."]}